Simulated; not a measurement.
{"formula": "C14H18Cl2N2S2", "space_group": "P2_1/c", "property": "spin–orbit splittings at the band edges", "method": {"name": "r²SCAN with spin–orbit coupling", "program": "dft", "known_error": "In our tests on 11 semiconductors with no atom heavier than tellurium, r²SCAN's split-off energies were typically 5% under the measured ones (in Carrier and Wei, arXiv:cond-mat/0403409), while its gaps are usually too narrow, and its spin splittings have had only one test against measurement (Sakano et al., arXiv:1205.3005)."}, "notes": ["The bands, and so the gap, were made self-consistent with spin–orbit coupling, with no atom moved.", "The crystal has an inversion, which with time reversal keeps every level twofold, so no band's spins are split.", "Coordinates of k are in the reciprocal axes of the conventional cell.", "The remaining notes are on the crystal's structure and ground state.", "In a crystal of molecules, the gap in r²SCAN+rVV10 was typically 35 to 45% narrower than by G₀W₀ in our tests."], "structure": {"cell": {"a": 7.814, "b": 7.653, "c": 14.711, "beta": 109.57}, "sites": [["C", "4e", 0.0563, 0.054, 0.0428], ["C", "4e", 0.1305, 0.7171, 0.6781], ["C", "4e", 0.2962, 0.1481, 0.7144], ["C", "4e", 0.3311, 0.6961, 0.7113], ["C", "4e", 0.3784, 0.1936, 0.811], ["C", "4e", 0.4039, 0.1289, 0.6575], ["C", "4e", 0.4347, 0.7168, 0.6516], ["H", "4e", 0.0191, 0.1921, 0.0336], ["H", "4e", 0.0837, 0.6992, 0.1145], ["H", "4e", 0.0865, 0.7247, 0.2343], ["H", "4e", 0.1507, 0.1278, 0.6829], ["H", "4e", 0.2011, 0.0428, 0.053], ["H", "4e", 0.2963, 0.2131, 0.8567], ["H", "4e", 0.336, 0.6301, 0.8489], ["H", "4e", 0.3517, 0.0924, 0.5817], ["H", "4e", 0.3677, 0.7564, 0.5772], ["N", "4e", 0.416, 0.6532, 0.8044], ["S", "4e", 0.0164, 0.5057, 0.6529], ["Cl", "4e", 0.1888, 0.5642, 0.9276]], "relaxed_in": "r²SCAN+rVV10", "starting_structure": "a measured one from the Crystallography Open Database"}, "values": {"r²SCAN_gap_without_the_coupling_eV": 2.31, "r²SCAN_gap_with_the_coupling_eV": 2.31, "valence_top_at": "near k = (0.08, 0, −0.33)", "conduction_bottom_at": "zone-boundary point k = (0.5, 0, 0)", "valence_spin_splitting_meV": 0, "valence_spin_splitting_coefficient_α_eV_Å": 0, "conduction_spin_splitting_meV": 0, "conduction_spin_splitting_coefficient_α_eV_Å": 0}, "ground_state": {"method": "r²SCAN+rVV10", "program": "dft", "energy_above_hull_meV_per_atom": 168, "magnetic_order": "none"}, "notes_on_the_results": {"notes": ["Without the coupling, neither edge is a threefold level that lies clear of the other bands, so no split-off energy is given."]}, "run_times": {"this_property": ["r²SCAN single point, 2 runs (76 atoms): 10 s (12 k-points) and 42 s (48 k-points) on 16 vCPUs (Intel Xeon).", "r²SCAN single point with band energies, 2 runs (76 atoms, 12 k-points): 17 s (bands at 12 k-points) and 34 s (bands at 59 k-points) on 16 vCPUs (AMD EPYC).", "r²SCAN+SOC single point with band energies (76 atoms, 12 k-points, with a search for the band edges over many further k-points): 28 s on 16 vCPUs (Intel Xeon).", "Together these used 35 vCPU-minutes."]}}